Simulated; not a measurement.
{"formula": "LiFeCr4O8", "space_group": "F-43m", "property": "magnetic ground state among collinear orders", "method": {"name": "r²SCAN+U (U = 2.5 eV on Fe and 1 eV on Cr)", "program": "dft", "known_error": "On oxides and halides with a U in our tests, it told rightly whether a magnet has a net moment or is an antiferromagnet in 158 of 184, missed measured ordered moments by 0.3 μB on average, and gave an order to 10 of 11 that really have none. Its competing phases and elements may have used any of our builds. Put on one zero, their energies agreed within 0.13 meV per atom in nine of ten, but about one magnetic run in fifty ended in another state."}, "notes": ["The moments are spins alone, and a site's is that within a sphere whose radius is about 0.4 of its atom's shortest bond.", "A label such as O1 counts that element's sites, in the structure's order.", "In our tests on oxides, the gap in r²SCAN with a U missed measured ones by 0.5 eV on average, and was about as often too wide as too narrow."], "caution": "Some of these results are doubtful; see the notes after them.", "values": {"magnetic_order": "ferrimagnetic", "kind_of_order_is_decided_in_this_method": false, "net_moment_μB_per_formula_unit": 1.0, "magnetisation_T": 0.082, "site_moments_μB": {"Fe": -3.8, "Cr": [2.38, -2.39], "O1": -0.12}, "list_of_orders": [{"order": "Cr opposed to Fe (spins opposed in none of the Cr–Cr pairs at 2.87 Å, none at 3.02 Å and all of the Cr–Fe pairs at 3.46 Å)", "energy_meV_per_magnetic_atom": -86}, {"order": "the ground state's order (spins opposed in half of the Cr–Cr pairs at 2.87 Å, half at 3.02 Å and 3/4 of the Cr–Fe pairs at 3.46 Å)", "energy_meV_per_magnetic_atom": -83}, {"order": "spins opposed in none of the Cr–Cr pairs at 2.87 Å, 2/3 at 3.02 Å and 2/3 of the Cr–Fe pairs at 3.46 Å", "energy_meV_per_magnetic_atom": -74}, {"order": "parallel spins", "energy_meV_per_magnetic_atom": 0}]}, "measured": ["Measured on LiFeCr4O8 (tetragonal, conical magnetic state, I-4m2): ordered moment 4.2 μB (powder, for Fe, neutron diffraction).", "Measured on Li0.5Fe0.5Cr2O4 (alloy, spinel, F-43m): saturation moment per atom 0.0143 μB (0 K).", "Measured on Li0.5Fe0.5Cr2O4 (alloy, spinel, F-43m): saturation moment per atom 0.0143 μB."], "structure": {"cell": {"a": 8.289}, "sites": [["Li", "4a", 0, 0, 0], ["Fe", "4c", 0.25, 0.25, 0.25], ["Cr", "16e", 0.6278, 0.6278, 0.6278], ["O", "16e", 0.3832, 0.3832, 0.3832], ["O", "16e", 0.8631, 0.8631, 0.8631]], "relaxed_in": "r²SCAN+U (U = 2.5 eV on Fe and 1 eV on Cr)", "starting_structure": "a calculated one, made by putting other elements into a structure from the Materials Project or the Crystallography Open Database and relaxing it with the learned potential PET-OMat"}, "ground_state": {"method": "r²SCAN+U", "program": "dft", "energy_above_hull_meV_per_atom": 0}, "notes_on_the_results": {"notes": ["By their coarse meshes of k-points, the list's energies can be several meV off.", "The magnetic order is undecided, since the lowest states are too close to rank with confidence. One of them has a net moment of 7.0 μB per formula unit, and the values are for another. Spins are opposed in half of the Cr–Cr pairs at 2.87 Å and in half at 3.00 Å.", "This is the lowest state found from 11 collinear starts. The list's distances and energies, per Fe or Cr atom, are from rougher runs with fewer k-points, on the structure relaxed from parallel spins. With the two compared states relaxed and with the full k-points, this state lies 90 meV per Fe or Cr atom below parallel spins. The list leaves out further states, from −72 up.", "In its magnetic order, a distortion strains the crystal by up to 0.9% and shifts atoms by up to 0.01 Å, which is averaged out in the structure that is given."]}}